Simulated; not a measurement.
{"formula": "CoSCl", "space_group": "Pmmn", "property": "refractive index and optical absorption", "method": {"name": "r²SCAN+rVV10 by independent particles, moved to HSE06's gap, without excitons, local fields, phonons or spin–orbit coupling", "program": "dft"}, "notes": ["The onsets share the error of HSE06's gap. In our tests on eight compounds of Cr, Fe, Co or Ni without moments, HSE06's gap was always wider than the measured one, by 0.5 to 2.3 eV, about as much as it lay above plain r²SCAN's.", "Coordinates of k are in the reciprocal axes of the conventional cell."], "caution": "Some of these results are doubtful; see the notes after them.", "structure": {"origin_choice": 2, "cell": {"a": 3.279, "b": 4.427, "c": 7.29}, "sites": [["Co", "2a", 0.25, 0.25, 0.1339], ["S", "2b", 0.25, 0.75, 0.0691], ["Cl", "2b", 0.25, 0.75, 0.6516]], "relaxed_in": "r²SCAN+rVV10", "starting_structure": "a calculated one, made by putting other elements into a structure from the Materials Project or the Crystallography Open Database and relaxing it with the learned potential PET-OMat"}, "values": {"refractive_index_at_long_wavelengths": 3.5, "electronic_permittivity": 13.4, "refractive_index_at_589_nm": 3.12, "refractive_index_at_589_nm_by_polarisation": {"along a": 3.32, "along b": 3.21, "along c": 2.83}, "birefringence_at_long_wavelengths": 2.491, "birefringence_at_589_nm": 0.494, "abbe_number": null, "onset_of_direct_absorption_at_1_per_μm_eV": 1.3, "onset_above_band_gap_eV": 0.12, "onset_of_direct_absorption_at_10_per_μm_eV": 1.34, "direct_absorption_at_589_nm_per_μm": 50, "efficiency_of_an_ideal_solar_cell_0.5_μm_thick_by_direct_absorption_percent": 29.0}, "ground_state": {"method": "r²SCAN+rVV10", "program": "dft", "energy_above_hull_meV_per_atom": 83, "magnetic_order": "none"}, "notes_on_the_results": {"notes": ["The shift to HSE06's gap, of 1.10 eV, is probably set by d or f levels. It would then be false for the other transitions, and this spectrum far from the real one.", "Every transition is moved up by 1.10 eV, which makes the least direct gap 1.30 eV, as in HSE06. The band gap in HSE06 is 1.18 eV, and without phonons nothing is absorbed between the two.", "The transition across r²SCAN+rVV10's least direct gap, at the zone-boundary point k = (0, 0, 0.5), is weak: its Kane energy 2|p|²/m is 0.44 eV, as a mean over polarisations (0.00 along a, 1.3 along b and 0.00 along c). The first transition at that point whose mean Kane energy is 1 eV or more lies 0.71 eV higher. But absorption is strong just above that gap, so the transition across the least direct gap doesn't describe the edge.", "Some polarisation reaches 1 per μm at 1.30 eV, and at 1.89 eV all of them do, a spread of 0.59 eV. By axis, it is first reached at 1.75 eV along a, 1.30 eV along b and 1.89 eV along c.", "Up to 8 eV, the mean ε₂, smoothed by 0.1 eV, has peaks of 27 at 1.8 eV and 9.5 at 4.3 eV.", "Light of 589 nm lies above the direct gap, so the index there is the real part of a complex one, which we haven't tested and which can change fast with the wavelength. The mean index doesn't rise from 656 nm to 486, where it is 3.91 and 2.68, so it has no Abbe number.", "The mean indices, the absorption, its onsets and the efficiency are from n and k averaged over the three principal polarisations, whose permittivities are the eigenvalues of the complex tensor. The electronic permittivity is the mean of those eigenvalues in the static limit, and so needn't be the mean index squared. At 589 nm the three polarisations have indices of 2.83, 3.21 and 3.32, and coefficients 4πk/λ of 1.7, 145 and 2.0 per μm. Where the polarisations differ much, a real film or powder can be far from their mean, depending on its grains' size and orientation. Strong transitions at lower photon energies push at least one polarisation's ε₁ near or below zero there. Local fields and those transitions' lifetimes would move and weaken that resonance, so the values at this wavelength are only rough.", "Sunlight (AM1.5G) offers 41.1 mA/cm² above the band gap of 1.18 eV, of which a film 500 nm thick on a mirror, with no reflection at its front, absorbs 35.8 by direct transitions. With only the radiative loss of a perfect absorber with that gap, a film's efficiency would be 29.0%. That is as uncertain as the absorption near the edge.", "The shift exceeds the gap that it corrects, so the strength of the absorption near the edge is uncertain. Local fields would lower the index and the absorption most for light polarised perpendicular to its layers. In our tests on four layered semiconductors, that index less the one within the layers was 0.2 to 0.6 too high, so a large birefringence may be half the real one, and a small one many times too small or of the wrong sign.", "If this gap lies between the filled and the empty d levels of Co, HSE06 may overstate it, since in pyrite it sets such levels over 1 eV farther apart than GW does (Zhang and Jiang, 2021, Front. Chem. 9, 747972). The onsets would then be too high, and the index too low.", "The remaining notes are on the crystal's structure and ground state.", "Another structure of this formula, one from OQMD in space group C2/m, lies 11 meV per atom below the crystal.", "In r²SCAN+rVV10, a gap as narrow as this crystal's is often half the real one, or less."], "on_the_method": {"known_error": "In our test on pyrite, in which so large a shift was set by d levels, this method put the edge of absorption over 1 eV too high."}}, "run_times": {"this_property": ["HSE06 single point with band energies (6 atoms, 128 k-points, bands at 1 k-point): 8 s on 16 vCPUs (AMD EPYC).", "r²SCAN+rVV10 single point with independent-particle optics (6 atoms, 288 k-points, 144-point k-mesh for the optics, 62 bands, k·p interpolation between the k-points): 37 s on 4 vCPUs (Intel Xeon).", "r²SCAN+rVV10 single point with independent-particle optics (6 atoms, 288 k-points, 1 k-point for the optics, 18 empty bands): 20 s on 4 vCPUs (Intel Xeon).", "Together these used 5.9 vCPU-minutes."]}}